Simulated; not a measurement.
{"what": "The least recoil energy that knocks HfCl₃ off a surface, as in sputtering and in the ion step of plasma atomic layer etching", "surface": "bare amorphous HfO₂, then modified (O replaced by 2 Cl: 6 in the cell, or 5.0 per nm²)", "kick": "It's given to the group HfCl₃, led by its Hf, along the outward normal. All its atoms get the same velocity, whereas a real collision usually hits one. Of a recoil of the Hf alone, only 63% would be the motion of the group as a whole, so its threshold could be quite different.", "series": "Other records change the material, its ending, the modifier, its coverage, the kicked atoms or the angle.", "method": "Born–Oppenheimer molecular dynamics in plane-wave PAW DFT, with r²SCAN in VASP, a cutoff of 400 eV and no dipole correction. It has Γ alone, Gaussian smearing of 0.08 eV, whose free energy it follows, and the PAW files Cl, H, Hf_pv and O.", "search": "The kicked atoms are given one common velocity, and the rest start still, at 0 K. Velocity Verlet moves them on VASP's forces, with no thermostat and a time step that keeps each move under about 0.1 Å. As bonds stretch, the electrons are solved again from spin-polarised starts, and a lower state is taken. A trial near the threshold then goes back to about where that state became the lower. The energy that it still gains is added to the outward motion of the kicked atoms and their ligands. A trial ends once the leading atom has turned back, or has come clear, with whatever it carries, by 2.5 Å more than the covalent radii's sum and at least 4 Å, or by 0.8 Å less once it's over the whole slab and pulled by under 0.2 eV/Å. One that does neither in 1.6 ps or 700 steps, or that nears the slab's next image, counts as not leaving. One that is clear counts as leaving if it has energy to spare. That is its kinetic energy along the normal, less the binding that remains and the numerical drift of the total energy, of which a hot molecule, or one with atoms that weren't kicked, is charged only its rise's share. The binding comes from the slab and the fragment calculated apart, each neutral and as it stands. Kicks are tried until one that takes it off and one that doesn't lie within 6%. That assumes that a stronger kick never does less, which can fail where the atom runs into others or can take them with it. Where that seemed likely, a weaker kick was tried too.", "limits": "This is one site and one direction, and counts only the first flight. What leaves is taken to be neutral, and the electrons stay in their lowest state that was found. Their total spin is free to change, which a real flight may be too quick for, and would then cost more. There are no vibrations, which would spread the threshold, and no spin–orbit coupling, which would lower it for a heavy open-shell atom. It isn't the ion energy at which sputtering begins, since an ion passes on only part of its energy, and that has to be turned outwards.", "check_against_measurements": "Three thresholds in r²SCAN were checked against electron-beam damage. A threshold's largest part is the energy to free an atom, which was checked by 24 elements' cohesive energies, without zero-point or spin–orbit terms. In r²SCAN those are a mean of 0.36 eV (6%) off, and the differences between elements 0.51 eV (25%), of which 94% have the right sign. The three thresholds meet the marks that were set beforehand, and those differences miss theirs, of 20%. Neither check has a surface of this sort, so it's unchecked.", "slab": "Hf₂₈Cl₁₂H₆O₅₃, over 119 Å². The slab was cut from a glass that the learned potential PET-MAD-S 1.6 quenched from the melt, and that r²SCAN+rVV10 relaxed to zero stress. Its lower part is held, and carries three split water molecules. That potential placed the water, and annealed the slab, and r²SCAN+rVV10 then chose among several forms. Of the surface before its modification: This is one patch of 1.2 nm² of one glass, whose sites differ from each other and from other patches'. The modified layer is the lowest, in r²SCAN+rVV10 in our DFT code, of those that learned potentials proposed after 11,394 trial structures. A plasma leaves a layer that is less ordered, and often thicker. Its lattice is r²SCAN+rVV10's, from our DFT code. Its free atoms were relaxed in r²SCAN in VASP, to a largest force of 0.04 eV/Å.", "threshold_in_r²SCAN": {"eV": 2.36, "between_eV": [2.302, 2.429], "found": "where the spare energy vanishes, by interpolation", "the_Hf_leaves_just_above_it_as": "HfCl₄"}, "the_kicked_atoms": {"about": "In r²SCAN, before the kick. Bonds are judged by distance, up to 1.25 times the covalent radii's sum, but none is counted between a compound's cations, and only one for an H on a non-metal. Bader's charges scatter by about 0.1 e between like atoms.", "kicked_mass_Da": 284.8, "depth_of_the_Hf_under_the_highest_atom_Å": 1.94, "bonds_to_the_rest_Å": {"Hf–O": [2.24], "Hf–Cl": [2.61, 2.72]}, "bonds_within_the_group_Å": {"Hf–Cl": [2.31, 2.32, 2.33]}, "Bader_charges_e": {"the_kicked_Hf": 2.38, "the_whole_group": 0.63, "mean_of_the_atoms_that_hold_it": {"Cl": -0.67, "O": -1.34}}, "the_slab's_gap_on_these_k_points_eV": 4.23}, "frozen_removal_energy": {"about": "The energy to take the kicked atoms far away with every atom frozen, theirs and the slab's, as single points on the r²SCAN structure. The slab and the free atoms are each neutral, and each the lowest that a few starting spins led to. The other methods start from r²SCAN's electronic states, and only rVV10 has long-range dispersion. Nothing relaxes, so it's more than a desorption energy.", "eV": {"r²SCAN": 6.78, "r²SCAN+rVV10": 7.25, "PBEsol": 6.65, "RPBE": 5.38, "HSE06": 6.68}, "the_methods": "agree that it costs energy", "spread_eV": 1.87, "spread_%_of_r²SCAN's": 27.6, "moments_in_r²SCAN_μB": {"free HfCl₃": 1, "the slab that is left": 0.99}}, "trials_in_r²SCAN": [{"kick_eV": 2.302, "outcome": "HfCl₄ comes clear, but would fall back", "after_fs": 680, "steps_calculated": 228, "highest_rise_of_the_group's_centre_Å": 3.11, "binding_that_remains_eV": 0.07, "drift_of_the_total_energy_%_of_the_kick": 9.2}, {"kick_eV": 2.429, "outcome": "HfCl₄ leaves", "after_fs": 524, "steps_calculated": 176, "highest_rise_of_the_group's_centre_Å": 3.07, "binding_that_remains_eV": 0.08, "spare_eV": 0.06, "drift_of_the_total_energy_%_of_the_kick": 7.1}, {"kick_eV": 3.525, "outcome": "HfCl₄ leaves", "after_fs": 308, "steps_calculated": 104, "highest_rise_of_the_group's_centre_Å": 3.27, "kinetic_energy_along_the_normal_eV": 1.21, "spare_eV": 1.11, "drift_of_the_total_energy_%_of_the_kick": 3.4}, {"kick_eV": 5.875, "outcome": "HfCl₄ leaves", "after_fs": 215, "steps_calculated": 73, "highest_rise_of_the_group's_centre_Å": 3.44, "kinetic_energy_along_the_normal_eV": 3.31, "binding_that_remains_eV": 0.04, "spare_eV": 3.2, "drift_of_the_total_energy_%_of_the_kick": 2.0}, {"kick_eV": 9.791, "outcome": "HfCl₄ leaves", "after_fs": 167, "steps_calculated": 57, "highest_rise_of_the_group's_centre_Å": 3.69, "kinetic_energy_along_the_normal_eV": 6.52, "binding_that_remains_eV": 0.06, "spare_eV": 6.37, "drift_of_the_total_energy_%_of_the_kick": 1.2}], "the_slowest_flight_that_left": {"about": "In r²SCAN, after the kick of 2.429 eV. The rise, the kinetic energy and the pull are along the normal, for the centre of mass of the kicked atoms with any ligands that hung on them, less any that have broken away. Their moment is that within the PAW spheres, which hold only part of it.", "columns": ["fs", "rise_Å", "kinetic_energy_eV", "the_cell's_potential_energy_eV", "pull_back_eV_per_Å", "moment_μB"], "rows": [[41.04, 0.5, 1.85, 0.51, 1.6, 0.0], [92.04, 1.01, 1.24, 0.89, 0.82, 0.0], [152.04, 1.51, 0.8, 1.4, 1.23, 0.0], [239.04, 2.0, 0.36, 1.56, -0.65, 0.0], [356.03, 2.51, 0.3, 1.65, -0.06, 0.0], [500.03, 3.01, 0.09, 1.64, -0.24, 0.0]], "hardest_pull_eV_per_Å": 1.6, "at_a_rise_of_Å": 0.5, "as_HfCl₄_comes_clear": {"angle_from_the_normal_deg": 47, "kinetic_energy_of_its_sideways_motion_eV": 0.2, "kinetic_energy_of_its_rotation_and_vibration_eV": 0.15, "kinetic_energy_of_the_slab_eV": 0.3, "largest_move_of_an_atom_of_the_slab_Å": 0.65}}, "tests_of_the_method": {"The frozen removal energy in r²SCAN on a shifted 2×2 mesh": {"eV": 6.78, "difference_eV": 0.0, "difference_%": 0.0}}, "structure": {"about": "In Å, with atoms counted from 0.", "cell": [[11.045, 0.0, 0.0], [-0.301, 10.819, 0.0], [0.0, 0.0, 28.2]], "symbols": ["O", "O", "O", "Hf", "Hf", "O", "O", "O", "Hf", "O", "Hf", "Hf", "O", "O", "O", "O", "O", "Hf", "O", "Hf", "Hf", "O", "O", "O", "O", "O", "O", "Hf", "O", "O", "Hf", "O", "Hf", "Hf", "O", "Hf", "O", "O", "O", "Hf", "O", "H", "H", "O", "H", "H", "O", "H", "H", "O", "Hf", "O", "O", "O", "O", "Hf", "Hf", "O", "O", "Hf", "O", "O", "Hf", "O", "O", "O", "O", "Hf", "O", "Hf", "O", "Hf", "O", "O", "O", "O", "Hf", "Hf", "Hf", "Hf", "O", "O", "Hf", "O", "Hf", "O", "O", "Cl", "Cl", "Cl", "Cl", "Cl", "Cl", "Cl", "Cl", "Cl", "Cl", "Cl", "Cl"], "positions": [[4.261, 1.958, 4.916], [9.528, 8.735, 4.066], [10.165, 4.413, 4.75], [1.026, 4.792, 4.981], [-0.088, 9.996, 4.558], [4.146, 7.474, 2.655], [6.901, 8.256, 4.61], [1.971, 3.436, 3.627], [3.057, 7.979, 4.209], [5.046, 4.194, 6.951], [2.333, 1.742, 4.914], [5.618, 2.347, 6.356], [9.872, 0.572, 5.287], [7.57, 2.533, 5.751], [1.544, 9.102, 3.87], [0.983, 5.385, 6.872], [2.018, 6.307, 4.3], [8.725, 8.243, 5.782], [9.403, 6.454, 6.39], [8.717, 4.309, 6.109], [5.617, 9.168, 6.042], [10.53, 9.066, 6.431], [4.279, 2.08, 8.061], [5.564, 0.263, 6.567], [1.72, 0.124, 5.932], [3.958, 7.954, 6.117], [6.887, 7.56, 6.973], [8.797, 1.012, 6.78], [7.66, 9.826, 6.836], [9.74, 2.813, 7.216], [-0.152, 6.857, 7.828], [7.726, 4.499, 7.956], [0.732, 10.249, 7.7], [0.517, 3.438, 7.92], [1.548, 3.061, 6.13], [6.206, 5.764, 7.69], [1.466, 8.172, 7.661], [6.846, 1.814, 8.203], [5.192, 9.052, 8.168], [3.387, 7.977, 8.179], [6.962, 5.309, 5.578], [6.879, 6.044, 4.958], [6.892, 8.544, 3.691], [1.034, 0.885, 3.479], [0.503, 1.544, 3.021], [2.618, 3.776, 3.006], [4.565, 9.685, 4.312], [4.377, 10.627, 4.22], [3.936, 6.808, 2.0], [4.188, 6.144, 8.336], [4.05, 3.936, 8.805], [9.371, 8.087, 8.752], [9.987, 0.177, 8.24], [10.371, 5.084, 8.713], [2.827, 10.202, 8.578], [5.172, 0.311, 8.654], [7.347, 8.689, 8.801], [1.022, 1.465, 8.309], [3.852, 2.929, 10.681], [7.536, 3.102, 9.523], [0.026, 3.13, 10.03], [0.248, 7.01, 10.082], [4.888, 1.798, 11.932], [6.681, 6.876, 9.499], [0.442, 9.892, 9.715], [4.4, 0.338, 10.595], [6.628, 10.469, 9.525], [10.797, 1.07, 9.952], [8.273, 4.714, 10.739], [10.323, 5.006, 10.727], [8.877, 1.743, 10.172], [2.285, 10.184, 10.668], [2.13, 3.999, 9.141], [6.516, 1.903, 10.871], [8.047, 8.964, 10.743], [2.844, 8.183, 10.23], [10.053, 8.697, 10.682], [6.569, 5.734, 11.146], [7.667, 11.005, 11.133], [1.318, -1.543, 14.241], [9.676, 10.632, 11.368], [1.203, 5.109, 11.478], [1.879, 3.199, 11.14], [0.907, 8.842, 12.043], [1.796, 7.037, 11.491], [5.862, 4.396, 9.666], [1.609, 1.175, 11.006], [2.98, 2.792, 13.409], [3.983, 5.761, 11.415], [6.753, 0.271, 13.27], [-1.426, 6.83, 12.392], [2.507, -3.849, 13.94], [-0.533, -2.556, 15.196], [6.393, 7.364, 12.839], [3.558, -0.552, 13.068], [-0.617, 3.359, 12.706], [11.111, 11.377, 14.137], [6.119, 3.892, 12.964], [2.588, -1.28, 16.176]], "held_atoms": [0, 1, 2, 3, 4, 5, 6, 7, 8, 9, 10, 11, 12, 13, 14, 15, 16, 17, 18, 19, 20, 21, 22, 23, 24, 25, 26, 27, 28, 29, 30, 31, 32, 33, 34, 35, 36, 37, 38, 39, 40, 41, 42, 43, 44, 45, 46, 47, 48], "kicked_atoms": [79, 92, 96, 98], "direction_of_the_kick": [0, 0, 1], "moves_of_over_0.2_Å_by_the_end_of_the_trial_at_2.429_eV": {"Hf 79": [1.12, -0.88, 3.13], "Cl 88": [0.04, 0.28, 0.59], "Cl 90": [0.39, 0.06, 0.16], "Cl 91": [-0.6, -0.19, 1.97], "Cl 92": [1.91, -0.75, 3.98], "Cl 93": [0.4, -0.17, 0.16], "Cl 94": [0.09, 0.2, 0.0], "Cl 96": [0.82, -1.08, 2.93], "Cl 98": [1.97, -0.8, 2.04]}}, "run_times": ["r²SCAN relaxation in VASP (99 atoms): 951 s on 16 vCPUs (Intel Xeon).", "single point in VASP (r²SCAN), 9 runs (94 to 99 atoms): 194 to 1,214 s each on 16 vCPUs (AMD EPYC, Intel Xeon).", "single points of a free atom or molecule in VASP, in several spin states (r²SCAN), 6 runs (4 to 5 atoms): 197 to 328 s each on 16 vCPUs (AMD EPYC, Intel Xeon).", "a leg of a r²SCAN trajectory in VASP, 13 runs (99 atoms): 542 to 4,591 s each on 16 vCPUs (AMD EPYC, Intel Xeon).", "single points in VASP (r²SCAN, r²SCAN+rVV10, PBEsol, RPBE), 2 runs (95 to 99 atoms): 281 to 885 s each on 16 vCPUs (AMD EPYC).", "single points of a free atom or molecule in VASP, in several spin states (r²SCAN, r²SCAN+rVV10, PBEsol, RPBE) (4 atoms): 198 s on 16 vCPUs (AMD EPYC).", "r²SCAN single point in VASP, with Bader's charges by critic2 (99 atoms): 180 s on 16 vCPUs (Intel Xeon).", "single points in VASP (r²SCAN, HSE06), 2 runs (95 to 99 atoms): 1,295 to 2,346 s each on 16 vCPUs (AMD EPYC).", "single points of a free atom or molecule in VASP, in several spin states (r²SCAN, HSE06) (4 atoms): 237 s on 16 vCPUs (AMD EPYC)."]}